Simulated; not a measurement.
{"title": "HF turning OH into H₂O, with a second HF as the proton's relay, on hydroxylated bixbyite In₂O₃(111), with 3.4 bridging OH per nm²", "sort": "an anion's removal by an acid", "process": "chemical etching, by neutral molecules or atoms in a vacuum, with no ions, light or solvent", "equation": "*In + *OH + HF(g) + HF(g) → *In–F + HF(g) + H₂O(g)", "notation": "A star marks an atom that is bound to the rest of the solid, a dot a dangling bond, and (g) one molecule or atom in the gas.", "surface": "hydroxylated bixbyite In₂O₃(111), with 3.4 bridging OH per nm².", "molecules": ["HF, hydrogen fluoride"], "series": [{"series": "A molecule parts over two of the surface's atoms (the etchant: HF; the surface: hydroxylated bixbyite In₂O₃(111), with 3.4 bridging OH per nm²; the atoms to which its halves are drawn: In and OH)", "what_changes": "the proton's relay", "here": "HF"}, {"series": "A molecule parts over two of the surface's atoms (the etchant: HF; the proton's relay: HF; the atoms to which its halves are drawn: a cation and OH)", "what_changes": "the surface and its site", "here": "hydroxylated bixbyite In₂O₃(111), with 3.4 bridging OH per nm²; In and OH"}], "method": {"slab": "The slab was cut from the bulk crystal, with 3 trilayers, of which the lowest is held. Water was split on it, at places that were sought with the learned potential PET-MAD and ranked in r²SCAN+rVV10. Its back has the same ending, which is held too. For this record DFT relaxed all but the 49 held atoms of the slab's 138 (In₄₈H₁₂O₇₈), in a periodic cell of 14.32 by 14.32 Å at 120° (1.78 nm²) that is 25 Å high. The cell's sides and the held atoms' places were set beforehand, with our DFT code, another plane-wave PAW code.", "dft": "Plane-wave PAW DFT in VASP 6.6.1, with a cutoff of 500 eV, the Γ point alone, Gaussian smearing of 0.01 eV and a dipole correction. Each gas is one molecule in a box, at the same cutoff. The PAW datasets are VASP's F_GW_new, H_GW, In_d and O_GW_new, whose projectors are applied in real space on slabs. Structures were converged on r²SCAN+rVV10's own forces, to 0.03 eV/Å unless a doubt says otherwise, by our optimiser, in which a learned potential only chooses the next point. Each energy is then a single point from a fresh start, with its total moment held at a whole number. Where a closed shell on a slab had orbitals that polarise easily, or a narrow gap, a start with opposed moments was tried too, and a triplet if that won, if the gap was narrow or, in r²SCAN+rVV10, if one atom had filled and empty levels close together. A molecule with a small gap was tried at other total moments. Other methods began from r²SCAN+rVV10's moments, and on a slab kept an open shell's total. The lowest state is given, and that search can miss a lower one. The values in HSE06-D3(BJ), rev-vdW-DF2 and RPBE are such single points on r²SCAN+rVV10's structures, and not those methods' own minima or saddles. RPBE has no dispersion term, so can put a state that dispersion binds, as it does a large adsorbed molecule, far too high. Short launches in RPBE start each run, seed its spins, and print the charges of r²SCAN+rVV10's orbitals, which they then hold still. Their energies and forces, of which VASP can warn, aren't used. HSE06's exact exchange is on VASP's coarser grid (PRECFOCK = Fast), which by an estimate puts about 1% of such cases off by 0.02 to 0.05 eV, or over 10% of a small value.", "search": "Paths were searched with the potential PET-MAD (PET-MAD-S 1.6, learned from r²SCAN without spin), with D3(BJ) added. From 10 choices of reacting atoms it relaxed 167 poses with the bonds half made, tried to climb from 26 of them to saddles, and drove the bonds from 16 other starts, and found 20 paths, repeats included. The choices were of these sorts: over two bonded atoms; over two atoms that aren't bonded. 4 of the lowest paths were then tried in DFT. The record gives one that runs downhill from the gas if there is one, and otherwise the lowest, preferring those without side reactions. Each saddle has a negative curvature in DFT, and was followed down on both sides. A lower path, or another reaction altogether, may exist. Any barrier between the gas and the path's start wasn't searched for in DFT. Beside those counts, a second search from 40 new starts, with another learned potential, offered DFT two further paths. The lowest product was also sought by a second search, from new starts.", "zero_point_terms": "They are harmonic, from the vibrations of 18 atoms at and around the reacting bonds, with all the others held. DFT's are from central differences of 0.03 Å, which soften the turning of an X–H, so that a free H₂'s or HF's reads up to about 200i cm⁻¹. "}, "known_errors": ["This sort of step hasn't been checked against measurements. Where 17 saddles from the same search were set against experiments, mostly for small molecules on silicon and metals, r²SCAN+rVV10's energy from the gas was off by 0.38 eV on average (70% of their mean size), and too low in 16. These checks, and any counts of repeated searches, are from calculations in our DFT code, another code. The quickest 26 of 28 steps that were searched afresh in both codes had the same sort of outcome, though in one a search found only a part of the path. Their r²SCAN+rVV10 barriers and other energies differed by a mean 0.018 eV (under 2%), and by at most 0.05 eV but for two reaction energies (0.13 and 0.28 eV), whose searches probably found different products. The other 2 weren't compared.", "In a random 44 steps with a whole barrier, a harder search from another seed moved that by a mean 0.04 eV (3%), and lowered no highest saddle by over 0.05 eV, but in two it found only a barrier 0.3 or 0.5 eV (5 or 48%) higher. Of eight with a partial or stray path, it lowered one by 1.05 eV (75% of those barriers' mean). Of 11 with no barrier, it gave a saddle in one. ", "Energies are electronic ones, extrapolated to no smearing, with no zero-point, thermal or entropy terms and no spin–orbit coupling. They hold for this slab and coverage, and the slab's size wasn't varied for this case."], "doubts": ["Some of these results are doubtful; see the notes after them."], "reacting_bonds": {"mechanism_searched": "The molecule's F goes to In. Its H goes to OH, which leaves as H₂O. The proton goes by way of a second HF, which takes it and gives up one of its own.", "site_and_mechanism": "over two bonded atoms", "bonds_to_form": ["In115–F139", "F141–H140", "O130–H142"], "bonds_to_break": ["F139–H140", "F141–H142"], "bonds_free_to_break_or_stay": ["O130–In109", "O130–In115"]}, "outcome": "One saddle was found on the path. The step's largest rise is from the path's start to the products apart. Once what leaves is taken away, F139 moves by 1.3 Å and bonds to In109. No path with both motions was calculated, and one may rise higher.", "values": [{"quantity": "barrier, for a later part of the step", "definition": "The energy of the saddle less that of the path's start.", "eV": {"r²SCAN+rVV10": 0.09, "HSE06-D3(BJ)": 0.09, "rev-vdW-DF2": 0.09, "RPBE": 0.04}, "agreement": "The slab's 3 methods with dispersion span 0.00 eV.", "zero_point_term_to_add_eV": {"r²SCAN+rVV10": -0.03}}, {"quantity": "saddle's energy from the gas, for a later part of the step", "definition": "The energy of the saddle less that of the reactants apart. It's negative where the saddle lies below the gas's level.", "eV": {"r²SCAN+rVV10": -2.37, "HSE06-D3(BJ)": -2.19, "rev-vdW-DF2": -1.98, "RPBE": -1.25}, "agreement": "The slab's 3 methods with dispersion agree on the sign, and span 0.39 eV, or 16% of r²SCAN+rVV10's value. RPBE, without dispersion, has the same sign as r²SCAN+rVV10.", "zero_point_term_to_add_eV": {"r²SCAN+rVV10": 0.18}}, {"quantity": "reverse barrier, for a part of the step", "definition": "The energy of the saddle less that of the path's end.", "eV": {"r²SCAN+rVV10": 0.07, "HSE06-D3(BJ)": 0.07, "rev-vdW-DF2": 0.06, "RPBE": 0.03}, "agreement": "The slab's 3 methods with dispersion span 0.01 eV.", "zero_point_term_to_add_eV": {"r²SCAN+rVV10": -0.04}}, {"quantity": "largest rise", "definition": "Each method's own largest rise from one state to a later one, between the reactants and the products, among the states that it calculated. In r²SCAN+rVV10 it's from the path's start to the products apart.", "eV": {"r²SCAN+rVV10": 2.05, "HSE06-D3(BJ)": 1.9, "rev-vdW-DF2": 1.7, "RPBE": 0.81}, "agreement": "The slab's 3 methods with dispersion span 0.35 eV, or 17% of r²SCAN+rVV10's value.", "zero_point_term_to_add_eV": {"r²SCAN+rVV10": -0.19}}, {"quantity": "adsorption energy"}, {"quantity": "reaction energy", "definition": "The energy of the products apart less that of the reactants apart. It's negative where the step releases energy. The surface after was relaxed from this path's end, and may not be in its lowest form.", "eV": {"r²SCAN+rVV10": -0.41, "HSE06-D3(BJ)": -0.38, "rev-vdW-DF2": -0.38, "RPBE": -0.48}, "agreement": "The slab's 3 methods with dispersion agree on the sign, and span 0.03 eV, or 7% of r²SCAN+rVV10's value. RPBE, without dispersion, has the same sign as r²SCAN+rVV10.", "zero_point_term_to_add_eV": {"r²SCAN+rVV10": 0.02}}, {"quantity": "reaction energy before anything leaves", "definition": "The energy of the path's end less that of the reactants apart.", "eV": {"r²SCAN+rVV10": -2.44, "HSE06-D3(BJ)": -2.26, "rev-vdW-DF2": -2.04, "RPBE": -1.27}, "agreement": "The slab's 3 methods with dispersion agree on the sign, and span 0.40 eV, or 16% of r²SCAN+rVV10's value. RPBE, without dispersion, has the same sign as r²SCAN+rVV10.", "zero_point_term_to_add_eV": {"r²SCAN+rVV10": 0.22}}, {"quantity": "desorption energy of what leaves", "definition": "The energy of the products apart less that of the path's end. It includes the surface's relaxation afterwards, and no barrier to it was searched for.", "eV": {"r²SCAN+rVV10": 2.03, "HSE06-D3(BJ)": 1.87, "rev-vdW-DF2": 1.66, "RPBE": 0.79}, "agreement": "The slab's 3 methods with dispersion agree on the sign, and span 0.37 eV, or 18% of r²SCAN+rVV10's value. RPBE, without dispersion, has the same sign as r²SCAN+rVV10.", "zero_point_term_to_add_eV": {"r²SCAN+rVV10": -0.2}}], "notes": ["A separate search over sites and conformers found no product of this equation alone that lies more than 0.05 eV below this path's.", "No rate is given, since the barrier or the vibrations that were calculated don't support one."], "states": {"about": "All of these are r²SCAN+rVV10's, unless a key names another method. An atom's number is its place in the cell, and a bonded neighbour is any atom within about 1.3 times the sum of the covalent radii, which at a saddle can be a mere contact. Energies count from the surface before the step, with any arriving gas far away. An imaginary wavenumber is from DFT's curvature along a direction that the optimiser's model gave, so its size is roughly a lower limit. Stiff vibrations are the harmonic ones above 1300 cm⁻¹, of the atoms around the reacting bonds alone. A slab's gap and edges are those of the whole thin slab at its k-points, surface states and underside included, so they aren't the material's own. Where a molecule has no bound empty level, its LUMO is a state of its box. The dipole is the whole cell's, and is positive where its positive end is on top. Bader's charges are from VASP's smooth valence density, in basins that critic2 found, and in tests lay up to 0.23 e from those of our DFT code (about 6% of Si's, and 10% of H's). ", "in_order": [{"state": "the surface before the step", "is": "a minimum", "lengths_Å": {"O130–In109": 2.29, "O130–In115": 2.25}, "stiff_vibrations_per_cm": [3789, 3809], "bonded_neighbours_Å": {"In109": "O118 2.16, O95 2.17, O122 2.21, O84 2.25, O99 2.27, O130 2.29", "In115": "O95 2.09, O96 2.15, O124 2.18, O130 2.25, O92 2.28, O128 2.31", "O130": "H138 0.96, In115 2.25, In109 2.29"}, "bader_charges_e": {"In109": 1.94, "In115": 1.95, "O130": -1.32}, "gap_eV": {"r²SCAN+rVV10": 1.73, "HSE06-D3(BJ)": 2.7}, "band_edges_from_the_vacuum_eV": {"r²SCAN+rVV10": {"highest_filled": -5.78, "lowest_empty": -4.04}, "HSE06-D3(BJ)": {"highest_filled": -6.47, "lowest_empty": -3.77}}, "dipole_e_Å": -0.02}, {"state": "the first arriving gas", "is": "a molecule of HF", "lengths_Å": {"F139–H140": 0.92}, "stiff_vibrations_per_cm": [4055], "bonded_neighbours_Å": {"F139": "H140 0.92", "H140": "F139 0.92"}, "bader_charges_e": {"F139": -0.77, "H140": 0.77}, "homo_lumo_gap_eV": {"r²SCAN+rVV10": 9.72, "HSE06-D3(BJ)": 10.73}}, {"state": "the second arriving gas", "is": "a molecule of HF", "lengths_Å": {"F141–H142": 0.92}, "stiff_vibrations_per_cm": [4055], "bonded_neighbours_Å": {"F141": "H142 0.92", "H142": "F141 0.92"}, "bader_charges_e": {"F141": -0.77, "H142": 0.77}, "homo_lumo_gap_eV": {"r²SCAN+rVV10": 9.72, "HSE06-D3(BJ)": 10.73}}, {"state": "the adsorbed complex", "is": "a minimum off the path, the lowest that was found with the gas whole, which may lie at another site", "lengths_Å": {"F141–H140": 1.47, "F139–H140": 0.97, "F141–H142": 1.12, "H142–O129": 1.24, "F139–H133": 1.73}, "stiff_vibrations_per_cm": [1351, 1420, 3108, 3618, 3809], "bonded_neighbours_Å": {"O129": "H135 0.97, H142 1.24, In116 2.33, In108 2.42", "H133": "O127 0.98", "F139": "H140 0.97", "H140": "F139 0.97", "F141": "H142 1.12", "H142": "F141 1.12, O129 1.24"}, "bader_charges_e": {"O129": -1.32, "H133": 0.7, "F139": -0.82, "H140": 0.78, "F141": -0.78, "H142": 0.7, "sum over the atoms from the gas": -0.11}, "gap_eV": {"r²SCAN+rVV10": 1.72, "HSE06-D3(BJ)": 2.69}, "dipole_e_Å": -0.74, "other_bonds_since_the_reactants": "O129–H142 formed, and In106–O129 parted"}, {"state": "the path's start", "is": "a minimum", "energy_eV": -2.46, "lengths_Å": {"In115–F139": 2.21, "F141–H140": 1.18, "O130–H142": 0.98, "F139–H140": 1.1, "F141–H142": 1.76, "O130–In109": 2.3, "O130–In115": 4.31}, "stiff_vibrations_per_cm": [1600, 1656, 3493, 3564, 3796], "bonded_neighbours_Å": {"In109": "O95 2.14, O118 2.16, O84 2.18, O122 2.18, O99 2.29, O130 2.30", "In115": "O95 2.10, O96 2.14, O124 2.16, O92 2.19, O128 2.32, F139 2.21", "O130": "H138 0.98, H142 0.98, In109 2.30", "F139": "H140 1.10, In115 2.21", "H140": "F139 1.10, F141 1.18", "F141": "H140 1.18, In104 2.26", "H142": "O130 0.98"}, "bader_charges_e": {"In109": 1.94, "In115": 1.96, "O130": -1.31, "F139": -0.79, "H140": 0.75, "F141": -0.79, "H142": 0.69, "sum over the atoms from the gas": -0.14}, "gap_eV": {"r²SCAN+rVV10": 1.75, "HSE06-D3(BJ)": 2.71}, "dipole_e_Å": -0.32, "other_bonds_since_the_reactants": "In104–F141 formed"}, {"state": "the saddle", "is": "a saddle", "energy_eV": -2.37, "lengths_Å": {"In115–F139": 2.21, "F141–H140": 1.07, "O130–H142": 0.97, "F139–H140": 1.21, "F141–H142": 2.25, "O130–In109": 2.3, "O130–In115": 4.22}, "angles_deg": {"H140–F139–In115": 115, "O130–In115–F139": 37, "F139–H140–F141": 171, "H142–F141–H140": 58, "F141–H142–O130": 134, "In109–O130–H142": 115, "In115–O130–H142": 59}, "imaginary_wavenumber_per_cm": 249, "stiff_vibrations_per_cm": [1506, 1790, 3670, 3773, 3795], "bonded_neighbours_Å": {"In109": "O95 2.14, O118 2.14, O84 2.18, O122 2.18, O99 2.30, O130 2.30", "In115": "O95 2.10, O96 2.14, O124 2.16, O92 2.20, O128 2.32, F139 2.21", "O130": "H142 0.97, H138 0.97, In109 2.30", "F139": "H140 1.21, In115 2.21", "H140": "F141 1.07, F139 1.21", "F141": "H140 1.07, In104 2.27", "H142": "O130 0.97"}, "bader_charges_e": {"In109": 1.94, "In115": 1.96, "O130": -1.29, "F139": -0.79, "H140": 0.75, "F141": -0.8, "H142": 0.68}, "gap_eV": {"r²SCAN+rVV10": 1.75, "HSE06-D3(BJ)": 2.71}, "dipole_e_Å": -0.21, "other_bonds_since_the_reactants": "In104–F141 formed"}, {"state": "the path's end", "is": "a minimum", "energy_eV": -2.44, "lengths_Å": {"In115–F139": 2.21, "F141–H140": 1.03, "O130–H142": 0.98, "F139–H140": 1.29, "F141–H142": 2.55, "O130–In109": 2.28, "O130–In115": 4.0}, "stiff_vibrations_per_cm": [1663, 2138, 3449, 3778, 3796], "bonded_neighbours_Å": {"In109": "O118 2.12, O95 2.15, O84 2.18, O122 2.18, O130 2.28, O99 2.31", "In115": "O95 2.11, O96 2.14, O124 2.16, O92 2.20, O128 2.32, F139 2.21", "O130": "H138 0.97, H142 0.98, In109 2.28", "F139": "In115 2.21", "H140": "F141 1.03", "F141": "H140 1.03, In104 2.32", "H142": "O130 0.98"}, "bader_charges_e": {"In109": 1.94, "In115": 1.96, "O130": -1.31, "F139": -0.79, "H140": 0.76, "F141": -0.81, "H142": 0.7}, "gap_eV": {"r²SCAN+rVV10": 1.75, "HSE06-D3(BJ)": 2.71}, "dipole_e_Å": -0.23, "other_bonds_since_the_reactants": "In104–F141 formed"}, {"state": "the surface after the step", "is": "a minimum", "lengths_Å": {"In115–F139": 2.22}, "stiff_vibrations_per_cm": [3786], "bonded_neighbours_Å": {"In109": "O118 2.15, O95 2.16, O122 2.20, O84 2.25, O99 2.26, F139 2.30", "In115": "O95 2.09, O96 2.15, O124 2.17, O92 2.28, O128 2.30, F139 2.22", "F139": "In115 2.22, In109 2.30"}, "bader_charges_e": {"In109": 1.96, "In115": 1.97, "F139": -0.79}, "gap_eV": {"r²SCAN+rVV10": 1.73, "HSE06-D3(BJ)": 2.7}, "band_edges_from_the_vacuum_eV": {"r²SCAN+rVV10": {"highest_filled": -6.02, "lowest_empty": -4.28}, "HSE06-D3(BJ)": {"highest_filled": -6.7, "lowest_empty": -4.0}}, "dipole_e_Å": -0.26, "other_bonds_since_the_reactants": "In109–F139 formed"}, {"state": "the first leaving gas", "is": "a molecule of HF", "lengths_Å": {"F141–H140": 0.92}, "stiff_vibrations_per_cm": [4050], "bonded_neighbours_Å": {"H140": "F141 0.92", "F141": "H140 0.92"}, "bader_charges_e": {"H140": 0.75, "F141": -0.75}, "homo_lumo_gap_eV": {"r²SCAN+rVV10": 9.72, "HSE06-D3(BJ)": 10.72}}, {"state": "the second leaving gas", "is": "a molecule of H₂O", "lengths_Å": {"O130–H142": 0.96}, "stiff_vibrations_per_cm": [1637, 3787, 3890], "bonded_neighbours_Å": {"O130": "H142 0.96, H138 0.96", "H142": "O130 0.96"}, "bader_charges_e": {"O130": -1.25, "H142": 0.63}, "homo_lumo_gap_eV": {"r²SCAN+rVV10": 7.19, "HSE06-D3(BJ)": 7.95}}]}, "structures": {"about": "Positions in Å of the reacting groups and the atoms that hold them, with the vacuum along +z. The minima and saddles are r²SCAN+rVV10's. The slab is periodic in its plane, so two bonded atoms may be printed a cell apart.", "the path's start": "O84 6.86 0.07 12.14; O92 12.72 0.96 13.29; O95 9.08 0.73 13.68; O96 10.78 -1.73 13.53; O99 7.48 -2.15 13.81; In104 9.25 -3.29 14.07; In109 7.15 0.06 14.30; In115 10.99 0.21 14.41; O118 5.25 -0.83 14.84; O122 7.01 2.16 14.89; O124 10.93 2.28 14.99; O128 12.75 -0.96 15.37; O130 7.30 -0.53 16.52; H138 6.36 -0.77 16.48; F139 10.23 -0.52 16.35; H140 9.73 -1.50 16.29; F141 9.10 -2.49 16.18; H142 7.80 -1.37 16.55", "the saddle": "O84 6.85 0.08 12.14; O92 12.70 0.95 13.30; O95 9.08 0.74 13.68; O96 10.78 -1.73 13.53; O99 7.50 -2.13 13.82; In104 9.25 -3.30 14.05; In109 7.13 0.08 14.30; In115 10.97 0.20 14.43; O118 5.27 -0.83 14.85; O122 7.01 2.19 14.85; O124 10.92 2.28 15.01; O128 12.73 -0.96 15.39; O130 7.36 -0.22 16.57; H138 6.60 -0.82 16.67; F139 10.12 -0.56 16.32; H140 9.68 -1.69 16.27; F141 9.13 -2.62 16.21; H142 8.15 -0.69 16.85", "the path's end": "O84 6.86 0.07 12.14; O92 12.71 0.96 13.30; O95 9.07 0.74 13.69; O96 10.78 -1.73 13.53; O99 7.50 -2.15 13.84; In104 9.25 -3.30 14.05; In109 7.12 0.09 14.31; In115 10.97 0.20 14.42; O118 5.27 -0.82 14.82; O122 7.01 2.20 14.87; O124 10.92 2.28 15.01; O128 12.74 -0.96 15.38; O130 7.59 -0.21 16.52; H138 7.36 -1.12 16.73; F139 10.19 -0.54 16.36; H140 9.69 -1.73 16.32; F141 9.17 -2.62 16.26; H142 8.57 -0.17 16.64"}, "notes_on_the_results": {"doubts": ["At the path's start F141–H142 parted already. No saddle was located for that, and one may lie higher.", "One of the potential's lowest adsorbed complexes reacted as DFT relaxed it, by this step or another, so there may be a way with no barrier.", "By the path's start O130 has already moved by over 1 Å, with In115–O130 parted. No saddle was located for that, and one may lie higher.", "At the saddle none of the step's own bonds is clearly forming or breaking: each is either well beyond a bond's length or little changed by the unstable mode, in which H142 moves most. So it's either a very loose saddle or that of another motion on the way, such as a group's turning. Values that rest on it are this path's, and a better path may lie lower."]}, "run_times": ["search for the step's paths with the learned potential PET-MAD and D3(BJ) (142 atoms): 5,756 s on 16 vCPUs (AMD EPYC).", "starts for a second search with the learned potential PET-MAD and D3(BJ) (142 atoms): 342 s on 8 vCPUs (Intel Xeon).", "searches for saddles and their ends with a learned potential, and not DFT (142 atoms): 254 s on one shared H100.", "single points on a second search's paths with the learned potential PET-MAD and D3(BJ) (142 atoms): 190 s on 4 vCPUs (Intel Xeon).", "r²SCAN+rVV10 relaxation in VASP, with the learned potential PET-MAD choosing the steps, 14 runs (137 to 142 atoms): 747 to 2,428 s each on 32 vCPUs (AMD EPYC, Intel Xeon).", "r²SCAN+rVV10 single point in VASP, after a rough start in RPBE, 17 runs (137 to 142 atoms): 461 to 848 s each on 32 vCPUs (AMD EPYC, Intel Xeon).", "r²SCAN+rVV10 relaxation of a molecule in VASP, with the learned potential PET-MAD choosing the steps, 3 runs (2 to 3 atoms): 53 to 112 s each on 8 vCPUs (AMD EPYC).", "r²SCAN+rVV10 single point of a molecule in VASP, after a rough start in RPBE, 3 runs (2 to 3 atoms): 94 to 102 s each on 8 vCPUs (AMD EPYC).", "r²SCAN+rVV10 search for saddles and their ends in VASP, with the learned potential PET-MAD choosing the steps (142 atoms): 10,670 s on 32 vCPUs (AMD EPYC).", "search for the lowest product with the learned potential PET-MAD and D3(BJ), 2 runs (140 to 142 atoms): 331 to 579 s each on 16 vCPUs (AMD EPYC, Intel Xeon).", "first guesses at the step's saddles with the learned potential PET-MAD and D3(BJ) (140 atoms): 345 s on 16 vCPUs (AMD EPYC).", "relaxations with a learned potential, and not DFT (137 atoms): 29 s on one shared H100.", "checks of the proposed structures with the learned potential PET-MAD and D3(BJ) (140 atoms): 27 s on 8 vCPUs (AMD EPYC).", "relaxations with the learned potential PET-MAD and D3(BJ) (137 atoms): 39 s on 8 vCPUs (AMD EPYC).", "rev-vdW-DF2 single point of a molecule in VASP, after a rough start in RPBE, 3 runs (2 to 3 atoms): 30 to 34 s each on 8 vCPUs (AMD EPYC).", "RPBE single point of a molecule in VASP, after a rough start in RPBE, 3 runs (2 to 3 atoms): 16 to 20 s each on 8 vCPUs (AMD EPYC).", "HSE06-D3(BJ) single point of a molecule in VASP, after a rough start in RPBE, 3 runs (2 to 3 atoms): 22 to 30 s each on 8 vCPUs (AMD EPYC).", "rev-vdW-DF2 single point in VASP, after a rough start in RPBE, 6 runs (137 to 142 atoms): 409 to 764 s each on 16 vCPUs (AMD EPYC, Intel Xeon).", "RPBE single point in VASP, after a rough start in RPBE, 6 runs (137 to 142 atoms): 362 to 632 s each on 16 vCPUs (AMD EPYC, Intel Xeon).", "HSE06-D3(BJ) single point in VASP, after a rough start in RPBE, 6 runs (137 to 142 atoms): 1,771 to 3,691 s each on 32 vCPUs (AMD EPYC, Intel Xeon).", "r²SCAN+rVV10 force constants by finite differences in VASP, 6 runs (137 to 142 atoms): 15,468 to 37,016 s each on 32 vCPUs (AMD EPYC, Intel Xeon).", "r²SCAN+rVV10 force constants by finite differences in VASP, 3 runs (2 to 3 atoms): 202 to 303 s each on 8 vCPUs (AMD EPYC)."]}